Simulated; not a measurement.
{"formula": "La2YS3", "space_group": "I4/mmm", "property": "plasma frequency and Fermi velocity", "method": {"name": "r²SCAN", "program": "The DFT code and BoltzTraP2 26.3.1", "known_error": "In our tests on 28 metals, its plasma frequencies missed the measured ones by 13% in the median and were mostly too high, most of all in the magnets Fe and FeSn, at 1.7 and 2.6 times the measured."}, "notes": ["BoltzTraP2 interpolated the bands from 335 irreducible k-points. The sums over the Fermi surface are at 300 K, without spin–orbit coupling. The plasma frequency is Drude's, unscreened. All electrons are taken to have one mean free path λ, which isn't calculated. Correlations that make electrons heavier are left out."], "caution": "The crystal's structure or ground state is in some doubt; see the notes after the results.", "structure": {"cell": {"a": 4.091, "c": 17.279}, "sites": [["La", "4e", 0, 0, 0.3313], ["Y", "2a", 0, 0, 0], ["S", "2b", 0, 0, 0.5], ["S", "4e", 0, 0, 0.1598]], "relaxed_in": "r²SCAN", "starting_structure": "a calculated one from the Alexandria database"}, "values": {"plasma_frequency_eV": 5.16, "rms_fermi_velocity_1e5_m_per_s": 6.67, "resistivity_times_mean_free_path_1e-16_ohm_m2": 13.1, "lowest_plasma_frequency_eV": 4.89, "highest_plasma_frequency_eV": 5.29, "resistivity_times_mean_free_path_along_best_axis_1e-16_ohm_m2": 12.4, "resistivity_times_mean_free_path_along_worst_axis_1e-16_ohm_m2": 14.8}, "ground_state": {"method": "r²SCAN", "program": "dft", "energy_above_hull_meV_per_atom": 30, "magnetic_order": "none"}, "notes_on_the_results": {"notes": ["The plasma frequency is 5.29 eV in the ab plane and 4.89 along c, with a root mean square of 5.16. On their own k-mesh, these sums have 0.55 states per eV and atom at the Fermi level.", "The resistivity times λ is 12.4 × 10⁻¹⁶ Ω m² in the ab plane and 14.8 along c, with a harmonic mean of 13.1.", "The remaining notes are on the crystal's structure and ground state.", "Another structure of this formula, one from OQMD in space group P-3m1, lies 27 meV per atom below the crystal."]}, "run_times": {"this_property": ["r²SCAN single point with band energies, 2 runs (6 atoms, 400 k-points): 13 s (bands at 60 k-points) and 19 s (bands at 157 k-points) on 4 vCPUs (AMD EPYC).", "r²SCAN single point with band energies, 3 runs (6 atoms, 400 k-points): from 6 s (bands at 335 k-points) to 16 s (bands at 320 k-points) on 16 vCPUs (Intel Xeon), summing to 28 s.", "BoltzTraP2, band interpolation and Boltzmann transport, 3 runs (6 atoms, 5 bands): from 12 s (60 irreducible k-points) to 12 s (335 irreducible k-points) on 4 vCPUs (AMD EPYC), summing to 36 s.", "Together these used 12 vCPU-minutes."]}}